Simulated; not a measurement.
{"formula": "Ce3Cu4Ge4", "space_group": "Immm", "property": "a calculation that gave no result", "of": {"calculation": "small strains"}, "method": {"name": "small strains, for the crystal as relaxed in r²SCAN", "program": "The DFT code for the ground state"}, "notes": ["The remaining notes are on the crystal's structure and ground state.", "r²SCAN leaves the 4f electron of trivalent Ce at the Fermi level, which can make an insulator a metal. A partly filled 4f shell has several states in r²SCAN, and a calculation can end in one that is up to 0.1 eV per atom above the lowest.", "r²SCAN can give a metal moments that are too large, or that the real one lacks, and can choose the wrong order."], "caution": "The crystal's structure or ground state is in some doubt; see the notes after the results.", "structure": {"cell": {"a": 4.357, "b": 6.686, "c": 14.253}, "sites": [["Ce", "2a", 0, 0, 0], ["Ce", "4j", 0.5, 0, 0.3651], ["Cu", "8l", 0, 0.3155, 0.3354], ["Ge", "4h", 0, 0.1869, 0.5], ["Ge", "4i", 0, 0, 0.2162]], "relaxed_in": "r²SCAN", "starting_structure": "a calculated one from the Materials Project"}, "ground_state": {"method": "r²SCAN", "program": "dft", "energy_above_hull_meV_per_atom": 24, "magnetic_order": "antiferromagnetic", "kind_of_order_is_decided_in_this_method": false}, "notes_on_the_results": {"notes": ["A strained cell's electrons did not reach self-consistency.", "The remaining notes are on the crystal's structure and ground state.", "Another structure of this formula, one from OQMD in space group Immm too but with its atoms arranged differently, lies 22 meV per atom below the crystal.", "The magnetic order is undecided, since the states that were compared may fill their orbitals differently."]}, "run_times": {"this_calculation": ["r²SCAN relaxation in a fixed cell for the elastic constants, with its SCF unconverged, 16 runs (22 atoms, 294 k-points, spin-polarised): 92 s to 6.3 min each on one H100 GPU, summing to 48 min.", "r²SCAN relaxation in a fixed cell for the elastic constants, with its SCF unconverged, 5 runs (22 atoms, 294 k-points, spin-polarised): 8.5 to 22 min each on 16 vCPUs (AMD EPYC), summing to 67 min.", "r²SCAN relaxation in a fixed cell for the elastic constants, 8 runs (22 atoms, 294 k-points, spin-polarised): from 14 min (5 steps) to 45 min (7 steps) on 16 vCPUs, summing to 3.6 h.", "r²SCAN relaxation in a fixed cell for the elastic constants (22 atoms, 294 k-points, spin-polarised, 10 steps): 14 min on one H100 GPU.", "r²SCAN single point for the elastic constants, with its SCF unconverged, 2 runs (22 atoms, 294 k-points, spin-polarised): 1.7 to 3.0 min each on one H100 GPU.", "Together these used 76 vCPU-hours and 67 min of an H100."]}}